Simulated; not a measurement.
{"formula": "MgTi2O5", "space_group": "Cmcm", "property": "the gap and the moments in a hybrid functional", "method": {"name": "a hybrid functional, starting from the crystal as relaxed in r²SCAN", "program": "dft", "settings": {"hybrid": "r2SCANh"}, "run_in": "r²SCANh", "as_run": ["The DFT code calculated the crystal as relaxed in r²SCAN, with no atom moved, in r²SCANh, which has 10% exact exchange at every range, with the rest of exchange and correlation from r²SCAN."], "in_general": "Bands and any moments are made self-consistent in the hybrid from the ground state's magnetic order, with atoms held and without spin–orbit coupling. The less a crystal screens, the more exact exchange it needs. In our tests against 125 nonmagnetic solids' measured gaps, HSE06 was mostly nearer where PBE0 gave under 5 eV, which averaged 0.5 too wide. PBE0 was nearer above. Beyond 6.5 eV both fell short. The DFT code gives the levels and the moments, and our own scripts find the band edges among them.", "caveats": ["Real samples have Mg and Ti partly exchanged. This is the fully ordered structure."]}, "notes": ["The DFT code calculated the crystal as relaxed in r²SCAN, with no atom moved, in r²SCANh, which has 10% exact exchange at every range, with the rest of exchange and correlation from r²SCAN."], "structure": {"cell": {"a": 3.728, "b": 9.724, "c": 10.015}, "sites": [["Mg", "4c", 0, 0.196, 0.25], ["Ti", "8f", 0, 0.1328, 0.5672], ["O", "4c", 0, 0.7833, 0.25], ["O", "8f", 0, 0.0465, 0.113], ["O", "8f", 0, 0.3137, 0.0623]], "relaxed_in": "r²SCAN", "starting_structure": "a calculated one from the Materials Project"}, "values": {"band_gap_by_r²SCANh_in_eV": 4.16}, "notes_on_the_results": {"notes": ["Band gap (r²SCANh): 4.16 eV, indirect, from Γ to the zone-boundary point k = (0, 1, 0). The least direct gap is 4.20 eV, at Γ. r²SCAN's own gap is 3.26 eV, and its least direct gap is 3.31 eV. Here k is in the reciprocal axes of the conventional cell."]}, "run_times": {"this_calculation": ["r²SCANh single point with band energies (16 atoms, 30 k-points, bands at 5 k-points): 50 s on 16 vCPUs (AMD EPYC)."]}}